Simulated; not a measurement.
{"formula": "LaCrO4(OH)", "space_group": "P2_1/c", "property": "large polarons", "method": {"name": "r²SCAN, by Fröhlich's model and Feynman's solution of it, from the band masses, the Born charges and the vibrations at Γ", "program": "dft", "known_error": "In our tests on six simple semiconductors and halides, the electrons' coupling lay within 20% of the value that follows from measurements in five (listed by Devreese, arXiv:cond-mat/0004497) and was half of it in CuCl (whose measured phonon we took from memory), and holes, edges of d or f bands and compounds of Pb, Bi or Po weren't tested."}, "notes": ["Masses are in electron masses, at the polar phonons' energy from each band edge, and α is the Fröhlich coupling. The model leaves out short-range forces, which can trap a carrier whatever its α.", "Here k is in the reciprocal vectors of the cell that is given.", "The remaining notes are on the crystal's structure and ground state.", "In a chromate or an alkali metal's vanadate, the gap in r²SCAN can be too wide, as four were by 15 to 23% in our tests."], "caution": "Some of these results are doubtful; see the notes after them.", "values": {"electron_frohlich_coupling": 5.46, "electron_polaron_binding_meV": 281, "electron_polaron_mass_m_e": null, "hole_frohlich_coupling": 6.99, "hole_polaron_binding_meV": null, "hole_polaron_mass_m_e": null, "mean_longitudinal_polar_phonon_meV": 48}, "structure": {"cell": {"a": 4.729, "b": 13.181, "c": 7.228, "beta": 111.58}, "sites": [["La", "4e", 0.1664, 0.058, 0.2999], ["Cr", "4e", 0.4092, 0.1478, 0.8823], ["O", "4e", 0.1834, 0.0692, 0.9482], ["O", "4e", 0.2302, 0.5812, 0.0515], ["O", "4e", 0.2505, 0.2417, 0.3198], ["O", "4e", 0.2752, 0.6615, 0.4319], ["O", "4e", 0.472, 0.0962, 0.6943], ["H", "4e", 0.2176, 0.6486, -0.0043]], "relaxed_in": "r²SCAN", "starting_structure": "a measured one from the Crystallography Open Database"}, "ground_state": {"method": "r²SCAN", "program": "dft", "energy_above_hull_meV_per_atom": 0, "magnetic_order": "none"}, "notes_on_the_results": {"notes": ["ε∞ is 3.88 and ε₀ is 12.5, and 1/ε∞ − 1/ε₀, as a mean over directions, is 0.177. The longitudinal polar modes that screen most lie between 22 and 127 meV. One mean stands for them only roughly.", "Electrons, at Γ: the conductivity mass is 2.8, and α uses ⟨√m⟩² = 3.0. Summed over the polar modes, α is 5.46, and with a mean phonon of 47 meV the length √(ħ/2mω) is 5.2 Å. The polaron is bound by 281 meV, and its mass is 17. With the band's anisotropy, the coupling is taken to add to the polaron's mass as α = 5.87 would in a round band. By direction and band, the masses run from about 2.1 to 6.3 or more, so one mass stands for them only roughly. The polaron's mass counts as no value, since at so strong a coupling it rises steeply with any error in α, and the carrier may trap itself.", "Holes, at the zone-boundary point k = (0.5, 0, −0.5): the conductivity mass is 3.8, and α uses ⟨√m⟩² = 5.1, over 2 bands. Summed over the polar modes, α is 6.99, and with a mean phonon of 48 meV the length √(ħ/2mω) is 3.9 Å. The polaron is bound by 391 meV, and its mass is 1100. With the band's anisotropy, the coupling is taken to add to the polaron's mass as α = 12.10 would in a round band. The bands' mixing, which is left out, would make the polaron heavier. By direction and band, the masses run from about 1.2 to 190 or more, so one mass stands for them only roughly. The polaron's binding and mass count as no value, since so strongly coupled a carrier may well trap itself and hop, which a large polaron's model doesn't describe."]}, "run_times": {"this_property": ["r²SCAN DFPT Γ-point phonons, permittivity and Born charges with their ground state (32 atoms, 40 k-points, further k-points of its own for the field's response): 8 s on one H100 GPU.", "r²SCAN single point with band energies, 5 runs (32 atoms, 24 k-points): from 9 s (bands at 8 k-points) to 60 s (bands at 105 k-points) on 16 vCPUs (Intel Xeon), summing to 2.3 min.", "Together these used 37 vCPU-minutes and 8 s of an H100."]}}